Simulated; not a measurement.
{"formula": "SrEuAg2Te2F2", "space_group": "P4mm", "property": "magnetocrystalline anisotropy and orbital moments", "method": {"name": "r²SCAN with spin–orbit coupling, by second variation with a local stand-in for r²SCAN's exchange–correlation kernel in the spins' response, and then self-consistently", "program": "dft", "known_error": "On insulators of Gd and Eu in our tests, the results that passed our checks missed the measured anisotropy by up to 0.4 meV for each such atom."}, "notes": ["These values belong to the calculated collinear order, which may well not be the real one, and another order would have others.", "The finest k-mesh has 1,176 points, with 106 empty bands and a smearing of 0.05 eV.", "The remaining notes are on the crystal's structure and ground state.", "r²SCAN can make the volume of a compound of divalent Eu 5% too small.", "r²SCAN puts europium's filled 4f states too high, so the real gap may be much wider than r²SCAN's.", "The ground state's two gaps alone don't show whether spin–orbit coupling has inverted the bands.", "With spin–orbit coupling a gap in r²SCAN is usually too narrow, unless the bands are inverted, so it needn't be nearer the real one than the gap without.", "r²SCAN can choose the wrong magnetic order, or give one to a crystal that really has none."], "caution": "Some of these results are doubtful; see the notes after them.", "values": {}, "structure": {"cell": {"a": 4.312, "c": 9.686}, "sites": [["Ag", "2c", 0.5, 0, 0], ["Sr", "1a", 0, 0, 0.3684], ["Eu", "1b", 0.5, 0.5, 0.6412], ["Te", "1a", 0, 0, 0.7998], ["Te", "1b", 0.5, 0.5, 0.2002], ["F", "2c", 0.5, 0, 0.503]], "relaxed_in": "r²SCAN", "starting_structure": "a calculated one from the Open Quantum Materials Database"}, "ground_state": {"method": "r²SCAN", "program": "dft", "energy_above_hull_meV_per_atom": 7, "magnetic_order": "ferromagnetic", "kind_of_order_is_decided_in_this_method": false}, "notes_on_the_results": {"notes": ["None of the figures below is given as a value, since it is an oxide, a chalcogenide or a halide of Eu with under 0.5 eV of gap in r²SCAN, which is often false, as semilocal functionals put Eu's filled f levels too high, and then spoils the anisotropy.", "Spin–orbit coupling is added to the collinear state by second variation, and then self-consistently. In r²SCAN the spin moments within atomic spheres are Eu 6.77 μB. The net spin moment gives μ₀M = 0.45 T. Without spin–orbit coupling, and on a rough k-mesh, the gap is about 0.5 eV. With the coupling, the narrowest in the self-consistent runs is 0.20 eV.", "The spins come out lying in the plane at right angles to c. Along c they cost 0.57 meV per magnetic atom more, so K = −0.51 MJ/m³, to within about 0.02 from the k-points and their smearing.", "Orbital moments within atomic spheres, in second variation, with the spins along c and then along a, and positive where parallel to the atom's spin: Eu −0.020 and −0.025 μB.", "The remaining notes are on the crystal's structure and ground state.", "The magnetic order is undecided, since the lowest states are too close to rank with confidence.", "The gap depends on the order: in r²SCAN and on the same k-points, another state, with opposed spins and no net moment, has a gap that is 0.10 eV wider."]}, "run_times": {"this_property": ["r²SCAN single point with force-theorem magnetic anisotropy (8 atoms, 147 k-points, spin-polarised): 2.3 min on 4 vCPUs (Intel Xeon).", "r²SCAN single point with force-theorem magnetic anisotropy (8 atoms, 147 k-points, 1,176-point k-mesh for the non-self-consistent bands, spin-polarised): 2.0 min on 16 vCPUs (Intel Xeon).", "pymatgen, Ewald sums of magnetic dipoles: 1 s on 4 vCPUs (Intel Xeon).", "r²SCAN+SOC single point, 2 runs (8 atoms, 1,176 k-points): 6.0 to 46 min each on 16 vCPUs (Intel Xeon).", "Together these used 15 vCPU-hours."]}}